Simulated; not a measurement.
{"formula": "Te", "space_group": "P3_121", "property": "a dopant's or impurity's charge states, levels and formation energy", "of": {"defect": "interstitial Ag"}, "series": ["Guests between the atoms in Te (P3_121)", "Ag between the atoms in different crystals"], "results": {"r²SCAN+rVV10": {"method": {"name": "r²SCAN+rVV10 supercell at one k-point, searched from several starting structures in PBEsol, corrected for its size, and set against HSE06's band edges, with the energies of the states that are stable or nearly so from a larger supercell of 117 atoms at four k-points", "program": "VASP 6.6.1 for the supercells and the alignment of the band edges, and our DFT code for the host's permittivities, gap in HSE06 and competing phases, with our own scripts for the search, the relaxations and the size correction", "known_error": "As it's run here, against 10 measured levels of interstitials (all in Si or Ge), this method was 0.08 eV off on average, or 7% of the gap (18% at worst), where guessing mid-gap is 27% off. Any that it didn't find in the gap (2) count as at its edge. That passed our mark. As it's run here, against 33 measured levels of 4d and 5d metals on a site (21 in Si or Ge), this method was 0.18 eV off on average, or 14% of the gap (35% at worst), and mostly too high, where guessing mid-gap is 26% off. Any that it didn't find in the gap (5) count as at its edge. That passed our mark. For impurities of all sorts it missed our pass mark in Ge, since it lacked over a fifth of the levels and it often mistook the change from one guest to another: 29 levels were 24% of the gap off on average, and mostly too high. The tests of the method as it's run here weren't blind: the calculation, and our rules for which values count, were refined after results on those cases had been seen, though nothing was fitted to them. Formation energies were checked only for 8 interstitial 3d metals in Si, and were 0.43 eV (16%) from measured ones on average, and mostly too low.", "formation_energies": "They are VASP's, all lowered by 0.02 eV, which is our DFT code's difference from it on single points at a charge of +1, each with its own elements. That is because VASP's PAW files here are lighter."}, "values": {"host_band_gap_in_HSE06_eV": 0.61, "stable_charges": [1, 0], "transition_levels": [{"charges": "+1/0", "rests_on": "a hydrogen-like model with r²SCAN's band mass", "above_valence_band_eV": 0.61, "below_conduction_band_eV": 0.0, "kind": "shallow donor"}], "formation_energy_with_fermi_level_at_valence_band_top_eV": {"+1": 0.6, "0": 1.21}, "formation_energy_with_fermi_level_in_mid_gap_eV": 0.91, "growth_for_these_energies": {"favours_the_defect": "most", "chemical_potentials_from_elements_at_0_K_eV": {"Ag": -0.12}, "in_equilibrium_with": ["solid Ag₂Te from the Materials Project"]}}, "bader_charges": {"method": "Bader's partition of r²SCAN+rVV10's density in our DFT code, on VASP's structures and spins, in units of e. They are usually much smaller than formal charges.", "by_the_cell's_charge": {"+1": {"guest": 0.18, "nearest_neighbours": [{"element": "Te", "count": 7, "mean_charge": -0.01, "in_the_perfect_crystal": 0.0}]}}}, "second_code": {"method": "Our DFT code repeated the stable states in r²SCAN+rVV10 as single points on VASP's structures and spins, with its own PAW files and its own energies of the elements. It then searched each for a lower electronic state, with the spin free and the atoms held. The structures, the band edges, any change in a larger supercell and any hydrogen-like estimate are taken from the first calculation, so those aren't checked.", "formation_energy_from_the_elements_in_mid_gap": {"VASP_eV": 0.8, "dft_eV": 0.78, "difference_as_percent": -2.5}, "search_by_charge": {"+1": "It found no state more than 0.05 eV lower."}}}, "HSE06": {"method": {"name": "HSE06 supercell at one k-point, with the atoms relaxed from where r²SCAN+rVV10 left them after a search in PBEsol, and corrected for its size, with r²SCAN+rVV10's changes of energy in a larger supercell of 117 atoms at four k-points", "program": "Our DFT code, after the semilocal runs in VASP 6.6.1, with our own scripts for the search, the relaxations and the size correction", "known_error": "As it's run here, against 9 measured levels of interstitials (all in Si or Ge), this method was 0.13 eV off on average, or 12% of the gap (28% at worst), where guessing mid-gap is 26% off. Any that it didn't find in the gap (2) count as at its edge. That missed our pass mark, since it lacked over a fifth of the levels. It gave no value for 1 more. As it's run here, against 33 measured levels of 4d and 5d metals on a site (21 in Si or Ge), this method was 0.12 eV off on average, or 10% of the gap (32% at worst), and mostly too high, where guessing mid-gap is 26% off. Any that it didn't find in the gap (6) count as at its edge. That passed our mark. For impurities of all sorts it missed our pass mark in Ge, since it lacked over a fifth of the levels and it often mistook the change from one guest to another: 30 levels were 24% of the gap off on average, and mostly too high. The tests of the method as it's run here weren't blind: the calculation, and our rules for which values count, were refined after results on those cases had been seen, though nothing was fitted to them."}, "values": {"host_band_gap_eV": 0.61, "stable_charges": [1, 0], "transition_levels": [{"charges": "+1/0", "rests_on": "a hydrogen-like model with r²SCAN's band mass", "above_valence_band_eV": 0.61, "below_conduction_band_eV": 0.0, "kind": "shallow donor"}]}}, "DD-RSH-CAM": {"method": {"name": "DD-RSH-CAM supercell at one k-point, with the atoms relaxed from where r²SCAN+rVV10 left them after a search in PBEsol, and corrected for its size, with r²SCAN+rVV10's changes of energy in a larger supercell of 117 atoms at four k-points", "program": "Our DFT code, after the semilocal runs in VASP 6.6.1, with our own scripts for the search, the relaxations and the size correction", "known_error": "As it's run here, against 9 measured levels of interstitials (all in Si or Ge), this method was 0.23 eV off on average, or 20% of the gap (54% at worst), and mostly too high, where guessing mid-gap is 26% off. Any that it didn't find in the gap (2) count as at its edge. That missed our pass mark, since it lacked over a fifth of the levels. It gave no value for 1 more. As it's run here, against 31 measured levels of 4d and 5d metals on a site (21 in Si or Ge), this method was 0.17 eV off on average, or 13% of the gap (32% at worst), and mostly too high, where guessing mid-gap is 25% off. Any that it didn't find in the gap (6) count as at its edge. That passed our mark. It gave no value for 2 more. For impurities of all sorts it missed our pass mark in Ge, since it lacked over a fifth of the levels and it often mistook the change from one guest to another: 30 levels were 23% of the gap off on average, and mostly too high. The tests of the method as it's run here weren't blind: the calculation, and our rules for which values count, were refined after results on those cases had been seen, though nothing was fitted to them."}, "values": {"host_band_gap_eV": 0.41, "stable_charges": [1, 0], "transition_levels": [{"charges": "+1/0", "rests_on": "a hydrogen-like model with r²SCAN's band mass", "above_valence_band_eV": 0.41, "below_conduction_band_eV": 0.0, "kind": "shallow donor"}]}}}, "agreement": "The functionals r²SCAN+rVV10, HSE06 and DD-RSH-CAM agree that this defect can turn positive (a donor level), and that it is stable at a charge of +1 and 0. A level counts here however deep it is, and needn't dope the crystal. The one level that can be compared is (+1/0): r²SCAN+rVV10, HSE06 and DD-RSH-CAM make it shallow by the same hydrogen-like model, and differ by under 1% of the gap. These results aren't independent: the hybrids start from r²SCAN+rVV10's structures and spins, or from each other's, and try no other charge, and r²SCAN+rVV10 takes HSE06's band edges.", "formation_energy_from_the_elements_in_mid_gap": {"about": "The guest comes from its element at 0 K, and any atom that it replaces returns to its own, so no compound limits their chemical potentials. The Fermi level is in the middle of HSE06's gap, and each method has its own lowest charge there. The elements have r²SCAN's structures and magnetic orders in each method, but for weak moments and moves worth under 0.05 eV, and any change that r²SCAN found in a larger supercell is added in each. Unless it's noted otherwise, the r²SCAN and rev-vdW-DF2 values are VASP's, shifted by our DFT code's difference from it on single points in r²SCAN. The HSE06 value comes from the same code and supercells as its levels, with no dispersion forces. The rev-vdW-DF2 value comes from single points in VASP on r²SCAN's structures and spins, at each charge within 0.5 eV of the lowest in r²SCAN. HSE06's and rev-vdW-DF2's formation energies haven't been checked against measurements.", "r²SCAN+rVV10": {"program": "VASP, shifted towards our DFT code", "charge": 1, "energy_eV": 0.78}, "HSE06": {"program": "our DFT code", "charge": 1, "energy_eV": 0.76, "by_charge_with_fermi_level_at_valence_band_top_eV": {"+1": 0.45}}, "rev-vdW-DF2": {"program": "VASP, shifted towards our DFT code", "charge": 1, "energy_eV": 0.74}, "agreement": {"on_the_sign": "they agree", "spread_eV": 0.04, "spread_as_percent_of_the_mean_size": 5}}, "explaining_quantities": {"about": "These are for the first supercell, and the charges that came out stable, except those whose energy is only an estimate. Each functional relaxes from the last one's structure, and stops once it's predicted to gain under 8 meV more (16 in r²SCAN, after its first step), so distances may be a few hundredths of an Å off its own minimum, or still the last one's. One k-point can split bonds that should be equal, by as much as 6% for a soft centre in a narrow gap, and so a splitting of that size doesn't show a real distortion. A guest's move off its site may be false too. Orbitals are Kohn–Sham ones at the supercell's one k-point, which misses the band edges, and count from that functional's own valence-band top with no correction for the cell's charge, so they aren't transition levels. The nearest atoms needn't all be bonded.", "host_band_edges_on_r²SCAN+rVV10's_structure_with_the_mean_potentials_aligned": {"r²SCAN+rVV10": {"valence_band_top_eV": 0.0, "conduction_band_bottom_eV": 0.29}, "HSE06": {"valence_band_top_eV": -0.22, "conduction_band_bottom_eV": 0.39}}, "host_static_permittivity_in_r²SCAN_principal_values": [36.9, 36.9, 52.2], "r²SCAN+rVV10": {"moments_and_shares": "within VASP's atomic spheres", "by_charge": {"+1": {"no_atom_moved_in_this_functional": true, "nearest_atoms_Å": {"Te": [2.8, 2.82, 2.87, 2.9, 2.9, 3.0, 3.3, 3.44]}, "largest_move_of_a_host_atom_Å": 0.26, "the_cell's_moment_μB": 0, "highest_filled_orbital": {"eV": -0.32, "percent_on_the_guest": 1}, "lowest_empty_orbital": {"eV": 0.62, "percent_on_the_guest": 1}}}}, "HSE06": {"moments_and_shares": "Hirshfeld's and Voronoi's, in our DFT code", "by_charge": {"+1": {"nearest_atoms_Å": {"Te": [2.81, 2.84, 2.88, 2.91, 2.92, 3.01, 3.3, 3.47]}, "largest_move_of_a_host_atom_Å": 0.27, "the_cell's_moment_μB": 0, "highest_filled_orbital": {"eV": -0.34, "percent_on_the_guest": 1}, "lowest_empty_orbital": {"eV": 1.08, "percent_on_the_guest": 2}}}}, "DD-RSH-CAM": {"moments_and_shares": "Hirshfeld's and Voronoi's, in our DFT code", "by_charge": {"+1": {"nearest_atoms_Å": {"Te": [2.84, 2.86, 2.89, 2.93, 2.94, 3.02, 3.3, 3.46]}, "largest_move_of_a_host_atom_Å": 0.29, "the_cell's_moment_μB": 0, "highest_filled_orbital": {"eV": -0.34, "percent_on_the_guest": 1}, "lowest_empty_orbital": {"eV": 0.8, "percent_on_the_guest": 1}}}}}, "structure": {"host": {"relaxed_in": "r²SCAN+rVV10", "relaxed_by": "our DFT code", "cell": {"a": 4.472, "c": 5.946}, "sites": [["Te", "3a", 0.2642, 0, "1/3"]], "starting_structure": "a measured one from the Crystallography Open Database"}, "defect_in_r²SCAN+rVV10": {"supercell_vectors_Å": [[-13.417, 0.0, 0.0], [-6.708, -11.619, 0.0], [-6.708, 3.873, 11.891]], "the_16_nearest_atoms_from_the_guest_by_charge_Å": {"+1": [["Te", 1.82, -1.7, 1.29], ["Te", -2.35, 1.35, -0.8], ["Te", -0.54, 2.51, 1.28], ["Te", -0.05, -2.78, -0.82], ["Te", 2.42, 1.37, -0.83], ["Te", 0.02, -0.68, -2.92], ["Te", 0.04, -0.63, 3.23], ["Te", -2.79, -1.6, 1.22], ["Te", 4.08, 2.37, 1.26], ["Te", -2.25, 3.41, -2.84], ["Te", 2.29, 3.43, -2.84], ["Te", 2.24, 3.37, 3.18], ["Te", -0.03, 5.15, -0.79], ["Te", -2.32, 3.39, 3.24], ["Te", 4.47, -2.67, -0.78], ["Te", -0.49, 2.28, -4.74]]}}}, "notes": {"on all the methods": ["Charges from +3 to −1 were calculated, in a supercell of 54 atoms whose images lie 13.4 Å apart. There, at one mean-value k-point, away from Γ, VASP relaxed 82 defect structures with PBEsol, and then, with r²SCAN+rVV10, the best at each charge that the defect held. A relaxation stops, often at its first step in the second functional, once it is predicted to gain under 4 meV more in the first or 8 meV in the second (16 after its first step), and that gain is counted. One that runs out of steps may have up to 50 meV left. The size correction (after Kumagai and Oba) uses a static permittivity of 37 to 52 by axis. Across a direct gap of only 0.37 eV that permittivity may be too large, and so the correction too small. It may also be unconverged. Of the structures in PBEsol, 72 began from random places, at charges of +1, 0 and −1, and 32 of these came to no usable end. An earlier best structure at each such charge was also relaxed further in PBEsol, towards a tolerance of 0.2 meV. Where PBEsol left other forms near the best there, the lowest few were relaxed in r²SCAN+rVV10 too. That stage found no clearly lower state that is counted. Since the first supercell's size can decide between close structures, three more of them, at a charge of +1, were relaxed in r²SCAN+rVV10 in a larger one too. No clearly lower state came of that.", "Only its likeliest places and some random ones were calculated, so a lower one may have been missed.", "A guest that takes a host atom's site, and leaves that atom between the others, can count as this defect too, but the search often misses such forms. The values aren't compared with those of the two as separate defects, which may cost less.", "Only the nearest neighbours are listed, so longer bonds may be left out.", "Every value leaves out spin–orbit coupling, which in r²SCAN+rVV10 narrows the host's gap by 0.18 eV (56%).", "The host was relaxed with its symmetry kept. On a coarser k-mesh that both codes took, VASP's gap with the supercell's PAW files differs from our DFT code's in HSE06 by −0.056 eV (−9.1%), and in DD-RSH-CAM by −0.037 eV (−9.0%). The conduction-band bottom is set by our DFT code's gap, so depths below it from VASP's cells would change by as much against VASP's own.", "DD-RSH-CAM's share of exact exchange comes from the electronic permittivity in r²SCAN, and wasn't made self-consistent. Fitted to the screening in the random-phase approximation on r²SCAN's bands, its inverse range is 1.17 Å⁻¹.", "Spin–orbit coupling closes the host's gap in r²SCAN, or nearly does, and may invert its bands, so that gap's change may understate how far the edges move.", "The search can still miss a lower structure. In 91 settled defects of a random sample, twelve further random starting structures at each charge that they held lowered the least energy at some Fermi level by over 0.1 eV in 11, in r²SCAN's first supercell. The median of those falls was 0.4 eV (17% of the gap), and the largest 1.9 eV. Counting unstable charges too, 27 of 424 states fell by over 0.1 eV. This record's search had one more round than was tested there, and how often that still misses a structure wasn't measured.", "To scale any error here, 0.1 eV is 16% of this crystal's gap in HSE06. The tests and other runs of ours that the methods' notes cite mostly used earlier builds of the programs."], "on r²SCAN+rVV10": ["Aligned by the mean electrostatic potential, HSE06's valence-band top lies 0.22 eV below r²SCAN+rVV10's, and its conduction-band bottom 0.10 eV above r²SCAN+rVV10's, whose gap is 0.29 eV with the supercell's settings. Unless it is said below, a deep level stays put while those edges move, so its depth changes by that edge's shift.", "With r²SCAN+rVV10, VASP also relaxed the states that are stable or nearly so in a larger supercell, of 117 atoms whose images lie 17.2 Å apart, and corrected them likewise. That changed their energies by +0.01 eV at +1, +0.11 eV at 0 and +0.30 eV at −1. In that cell they and the perfect crystal were last relaxed with four k-points in place of one, which by itself changed their energies by up to 0.01 eV, except that a state with a trapped or a widely spread carrier kept one, and takes that change from a state without it. The results include those changes, while the structures are the first cell's. Any other charge takes the change of the nearest one that was repeated. Counting from the valence-band top, the first cell alone gave (+1/0) shallow, under 0.01 eV from the conduction-band bottom by a hydrogen-like model.", "The level (+1/0) is shallow: no deeper state of its electron was found by a search that began in PBEsol, and a hydrogen-like model with a calculated band mass of 0.11 free-electron masses binds it by under 0.01 eV.", "At a charge of +1, it has 7 Te at 2.80 to 3.30 Å.", "From its element at 0 K, whatever else that would form, it costs 0.12 eV less.", "Where Ag has a partly filled d or f shell, its levels are less sure, since r²SCAN misplaces such a shell.", "With the Fermi level at the valence-band top, the formation energy is 2.33 eV at a charge of −1. By these runs that charge is never stable, and in a larger cell the defect may not keep it.", "The chemical potentials rest on energies at 0 K in r²SCAN+rVV10, by our DFT code, of the elements, the host and any competing phases, each relaxed within its symmetry and searched for lower magnetic states in small cells. Those phases were picked from lists of known and predicted crystals by earlier calculations and learned potentials' estimates, so one may have been missed. Unmeasured cells that seem to be only the host with a little of the guest weren't counted."], "on HSE06": ["Our DFT code then relaxed the perfect cell and three of the defect's structures in HSE06, on the same lattice but without dispersion forces. The perfect cell's atoms moved by up to 0.03 Å, which gained 0.23 eV, and the defect's structures were given the same moves beforehand. The valence-band top and the gap of 0.61 eV are HSE06's by our DFT code for the crystal's own cell, whose atoms were relaxed likewise, but on a k-mesh and with its symmetry kept. That hardly changed the gap.", "At each structure's end our DFT code searched for a lower electronic state, with the net spin free. The atoms were held in that search, so it can miss a state that is lower only once they have moved. For the states that count it found none more than 0.03 eV lower.", "With r²SCAN+rVV10, VASP also relaxed the states that are stable or nearly so in a larger supercell, of 117 atoms whose images lie 17.2 Å apart, and corrected them likewise. That changed their energies by +0.01 eV at +1, +0.11 eV at 0 and +0.30 eV at −1. In that cell they and the perfect crystal were last relaxed with four k-points in place of one, which by itself changed their energies by up to 0.01 eV, except that a state with a trapped or a widely spread carrier kept one, and takes that change from a state without it. HSE06 wasn't run in that cell, and its energies at those charges are given the same changes. Any other charge takes the change of the nearest one that was repeated.", "As the Fermi level rises through the gap, the defect's charge goes from +1 to 0. (+1/0) is shallow: no deeper state of its electron was found, and a hydrogen-like model with a calculated band mass of 0.11 free-electron masses binds it by under 0.01 eV. No negative state was found to be stable in the gap (though the crossing (+1/−1) lies only 0.24 eV inside the conduction band).", "Counting from the valence-band top, the study from r²SCAN+rVV10's energies, in the same gap, has (+1/0) shallow, under 0.01 eV from the conduction-band bottom by a hydrogen-like model.", "At a charge of +1, it has 7 Te at 2.81 to 3.30 Å.", "At a charge of −1 it can rearrange, but the best such structure that was found misses being stable by 0.48 eV where it comes nearest: it has 7 Te at 2.75 to 3.22 Å.", "The defect's own relaxation in HSE06 gained 0.02 eV at +1, 0.05 eV at 0 and 0.14 eV at −1.", "Where Ag has a partly filled d or f shell, its levels are less sure, since its starting structures and spins come from semilocal functionals, and a hybrid too can misplace such a shell.", "A shallow level's depth isn't the hybrid's own, since the model takes the mass and permittivity that the study in r²SCAN used."], "on DD-RSH-CAM": ["Our DFT code then relaxed the perfect cell and three of the defect's structures in DD-RSH-CAM, on the same lattice but without dispersion forces. The perfect cell's atoms moved by up to 0.01 Å, which gained 0.02 eV, and the defect's structures were given the same moves beforehand. The valence-band top and the gap of 0.41 eV are DD-RSH-CAM's by our DFT code for the crystal's own cell, whose atoms were relaxed likewise, but on a k-mesh and with its symmetry kept. That hardly changed the gap. DD-RSH-CAM's share of exact exchange falls from 100% at short range to 3% at long range, which is the inverse of the crystal's electronic permittivity, and is half way between at 0.4 Å.", "At each structure's end our DFT code searched for a lower electronic state, with the net spin free. The atoms were held in that search, so it can miss a state that is lower only once they have moved. For the states that count it found none more than 0.03 eV lower.", "With r²SCAN+rVV10, VASP also relaxed the states that are stable or nearly so in a larger supercell, of 117 atoms whose images lie 17.2 Å apart, and corrected them likewise. That changed their energies by +0.01 eV at +1, +0.11 eV at 0 and +0.30 eV at −1. In that cell they and the perfect crystal were last relaxed with four k-points in place of one, which by itself changed their energies by up to 0.01 eV, except that a state with a trapped or a widely spread carrier kept one, and takes that change from a state without it. DD-RSH-CAM wasn't run in that cell, and its energies at those charges are given the same changes. Any other charge takes the change of the nearest one that was repeated.", "As the Fermi level rises through the gap, the defect's charge goes from +1 to 0. (+1/0) is shallow: no deeper state of its electron was found, and a hydrogen-like model with a calculated band mass of 0.11 free-electron masses binds it by under 0.01 eV. No negative state was found to be stable in the gap (though the crossing (+1/−1) lies only 0.26 eV inside the conduction band).", "Counting from the valence-band top, the study from r²SCAN+rVV10's energies, in HSE06's gap of 0.6 eV, has (+1/0) shallow, under 0.01 eV from the conduction-band bottom by a hydrogen-like model.", "At a charge of +1, it has 7 Te at 2.84 to 3.30 Å.", "At a charge of −1 it can rearrange, but the best such structure that was found misses being stable by 0.52 eV where it comes nearest: it has 8 Te at 2.79 to 3.36 Å.", "The defect's own relaxation in DD-RSH-CAM gained 0.03 eV at +1, 0.02 eV at 0 and 0.05 eV at −1.", "Where Ag has a partly filled d or f shell, its levels are less sure, since its starting structures and spins come from semilocal functionals, and a hybrid too can misplace such a shell.", "A shallow level's depth isn't the hybrid's own, since the model takes the mass and permittivity that the study in r²SCAN used."]}, "run_times": ["HSE06 single point, with a search for lower states, in our DFT code (54 atoms): 833 s on 8 vCPUs (Intel Xeon).", "HSE06 relaxation, with a search for lower states, in our DFT code, 5 runs (54 to 55 atoms): 304 to 941 s each on 8 vCPUs (AMD EPYC, Intel Xeon).", "HSE06 band edges of the host in our DFT code, 2 runs (3 atoms): 18 to 27 s each on 16 vCPUs (AMD EPYC, Intel Xeon).", "HSE06 relaxation of the host's own cell in our DFT code (3 atoms): 12 s on 8 vCPUs (AMD EPYC).", "DD-RSH-CAM single point, with a search for lower states, in our DFT code (54 atoms): 665 s on 8 vCPUs (Intel Xeon).", "DD-RSH-CAM relaxation, with a search for lower states, in our DFT code, 4 runs (54 to 55 atoms): 296 to 1,158 s each on 8 vCPUs (AMD EPYC).", "DD-RSH-CAM band edges of the host in our DFT code, 2 runs (3 atoms): 32 to 43 s each on 16 vCPUs (AMD EPYC, Intel Xeon).", "DD-RSH-CAM relaxation of the host's own cell in our DFT code (3 atoms): 31 s on 8 vCPUs (Intel Xeon).", "HSE06 single point of a reference in our DFT code (1 atoms): 9 s on 8 vCPUs (AMD EPYC).", "r²SCAN+rVV10 single point, with a search for lower states, in our DFT code, 2 runs (54 to 55 atoms): 77 to 84 s each on 8 vCPUs (AMD EPYC).", "r²SCAN+rVV10 single point of a reference in our DFT code (1 atoms): 4 s on 8 vCPUs (AMD EPYC)."]}